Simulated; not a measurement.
{"series": "As in place of the X (X is the site's own atom), at the dangling bond that H113 leaves in a stack of SiO₂ on Si(001) (model 3), and in stacks of the same bonding, by the channel's share of Ge", "what_changes": "the channel's share of Ge", "about": "These values are gathered from the members' own records, and the series may have further members that aren't given here. A pair of members is compared in the methods that have both. The methods disagree on it if two put it in opposite orders, each by more than any stated margin, and it's otherwise too close to tell if one is within that margin. Signs are counted likewise. A percentage is null where the mean size is within the margin. Agreement between methods doesn't show that they're right.", "quantities": [{"quantity": "the energy that passivation takes up, in eV, with atoms exchanged with their elements and the Fermi level at mid-gap in the material that each member names", "methods_and_checks": [{"for": ["25%: a dangling bond on Si, backed by three O, with Si₀.₇₅Ge₀.₂₅"], "about": "Plane-wave PAW DFT, with waves that fade out about a cutoff of 510 eV and end at 561, the one k-point (¼, ¼, ¼) and 0.01 eV of Gaussian smearing. The meta-GGA r²SCAN and the screened hybrid HSE06 each relaxed all the atoms, at a fixed lattice. The learned potential PET-MAD proposed the forms. Each defect is in its lowest held charge, and a group such as OH is whole unless a note says otherwise. A layer's band edges are calculated apart, in the same functional on a k-mesh, and lined up by the potential at its inner atoms. They are the bulk material's, and lack a thin layer's confinement, though a monolayer's are those of the lone sheet. A crystal's have r²SCAN's shift from spin–orbit coupling, which nothing else has, and a glass's lie in the tails of its bands. Against 10 measured activation energies of H₂'s reaction with dangling bonds and of the H's loss, with zero-point terms, HSE06 was 0.35 eV off on average (16% of their size). That missed our marks, but beat predicting no change between like cases. The others' mean misses were: HISS 0.36 eV (17%), r²SCAN 0.39 eV (18%). At the Si and Ge of a channel, its barriers counted from H₂ in the gas were on average 0.33 eV too low (21%), and its energies to free an H atom 0.48 eV too high (18%). Some of the measured barriers count from H₂ dissolved in the oxide, which could move that first error by 0.1 eV (6%) either way. Those are all in Si, SiGe, SiC or SiO₂, and no other material's, passivant's or step's energy was checked. r²SCAN's anharmonic X–H stretches were on average 2.6% from 12 measured ones, some of them on free surfaces. That failed our check, as it did no better between like cases than predicting no change. Against 10 measured levels of dangling bonds at Si and SiC under SiO₂, HSE06 was 0.58 eV off on average (28% of the gap). That failed our check, as it did no better between like cases than predicting no change. On Si its +1/0 levels were on average 0.31 eV too low (28%), and its 0/−1 levels 0.13 eV too high (12%). On SiC those of a C adatom over a second-layer C, which may not be the measured centre, were 2.01 eV too high (62%). Against 46 measured levels of main-group defects in bulk crystals, placed in the middle of such stacks' channels, HSE06 gave a value for 43, and was 0.13 eV off on average (7% of the gap). That missed our marks, but beat predicting no change between like cases. Against 24 measured levels of transition metals placed likewise, HSE06 was 0.18 eV off on average (13% of the gap). That passed our check. Against 9 measured levels in insulators, which are less surely assigned, HSE06 gave a value for 7, and was 0.54 eV off on average (8% of the insulator's calculated gap), mostly too low. That missed our marks, but beat predicting no change between like cases. Against 36 measured valence offsets at insulators, HSE06 was 0.73 eV off on average (36% of their size), mostly too low. That missed our marks, but beat predicting no change between like cases. HSE06's isotropic hyperfine couplings were a median of 22% from 9 measured ones. That missed our marks, but beat predicting no change between like cases. On SiO₂ on strained Si₀.₇₅Ge₀.₂₅(001): The disorder of so small a cell leaves a built-in field of about 0.5 V/nm in the film, in HSE06, which shifts its levels with depth. The alloy's order has two planes of pure Si and two of half Ge in turn, which a trend with depth will follow. The three planes beside interface 2 have no Ge."}, {"for": ["50%: a dangling bond on Si, backed by three O, with Si₀.₅Ge₀.₅"], "about": "Plane-wave PAW DFT, with waves that fade out about a cutoff of 510 eV and end at 561, the one k-point (¼, ¼, ¼) and 0.01 eV of Gaussian smearing. The meta-GGA r²SCAN and the screened hybrid HSE06 each relaxed all the atoms, at a fixed lattice. The learned potential PET-MAD proposed the forms. Each defect is in its lowest held charge, and a group such as OH is whole unless a note says otherwise. A layer's band edges are calculated apart, in the same functional on a k-mesh, and lined up by the potential at its inner atoms. They are the bulk material's, and lack a thin layer's confinement, though a monolayer's are those of the lone sheet. A crystal's have r²SCAN's shift from spin–orbit coupling, which nothing else has, and a glass's lie in the tails of its bands. Against 10 measured activation energies of H₂'s reaction with dangling bonds and of the H's loss, with zero-point terms, HSE06 was 0.35 eV off on average (16% of their size). That missed our marks, but beat predicting no change between like cases. The others' mean misses were: HISS 0.36 eV (17%), r²SCAN 0.39 eV (18%). At the Si and Ge of a channel, its barriers counted from H₂ in the gas were on average 0.33 eV too low (21%), and its energies to free an H atom 0.48 eV too high (18%). Some of the measured barriers count from H₂ dissolved in the oxide, which could move that first error by 0.1 eV (6%) either way. Those are all in Si, SiGe, SiC or SiO₂, and no other material's, passivant's or step's energy was checked. r²SCAN's anharmonic X–H stretches were on average 2.6% from 12 measured ones, some of them on free surfaces. That failed our check, as it did no better between like cases than predicting no change. Against 10 measured levels of dangling bonds at Si and SiC under SiO₂, HSE06 was 0.58 eV off on average (28% of the gap). That failed our check, as it did no better between like cases than predicting no change. On Si its +1/0 levels were on average 0.31 eV too low (28%), and its 0/−1 levels 0.13 eV too high (12%). On SiC those of a C adatom over a second-layer C, which may not be the measured centre, were 2.01 eV too high (62%). Against 46 measured levels of main-group defects in bulk crystals, placed in the middle of such stacks' channels, HSE06 gave a value for 43, and was 0.13 eV off on average (7% of the gap). That missed our marks, but beat predicting no change between like cases. Against 24 measured levels of transition metals placed likewise, HSE06 was 0.18 eV off on average (13% of the gap). That passed our check. Against 9 measured levels in insulators, which are less surely assigned, HSE06 gave a value for 7, and was 0.54 eV off on average (8% of the insulator's calculated gap), mostly too low. That missed our marks, but beat predicting no change between like cases. Against 36 measured valence offsets at insulators, HSE06 was 0.73 eV off on average (36% of their size), mostly too low. That missed our marks, but beat predicting no change between like cases. HSE06's isotropic hyperfine couplings were a median of 22% from 9 measured ones. That missed our marks, but beat predicting no change between like cases. For SiO₂ on strained Si₀.₅Ge₀.₅(001), the HSE06 barrier for electrons from Si₀.₅Ge₀.₅ into amorphous SiO₂, as a mean over its interfaces, is 0.70 eV (23%) under one laboratory's measurement. On SiO₂ on strained Si₀.₅Ge₀.₅(001): The disorder of so small a cell leaves a built-in field of about 0.5 V/nm in the film, in HSE06, which shifts its levels with depth."}], "members": [{"member": "25%: a dangling bond on Si, backed by three O, with Si₀.₇₅Ge₀.₂₅", "note": "Bare: In r²SCAN the search found a lower electronic state for charge −1, whose energy is given without a relaxation of its own. Bare: In charge 0 the atoms ended in different forms in HSE06 and r²SCAN, so part of their difference is one of structure.", "HSE06": 1.78, "HISS": 1.99, "r²SCAN": 1.96}, {"member": "50%: a dangling bond on Si, backed by three O, with Si₀.₅Ge₀.₅", "HSE06": 1.77, "HISS": 1.97, "r²SCAN": 1.96}], "agreement": {"margin": 0.05, "all methods": {"on_each_member's_sign": {"agree": 2, "disagree": 0}, "on_each_pair's_order": {"agree": 0, "disagree": 0, "too_close_to_tell": 1}}, "HISS against HSE06": {"on_each_member's_sign": {"agree": 2, "disagree": 0}, "on_each_pair's_order": {"agree": 0, "disagree": 0, "too_close_to_tell": 1}, "mean_difference": 0.205, "mean_absolute_difference_as_percent_of_the_mean_size": 11.5, "mean_absolute_difference_in_changes_between_members_as_percent_of_their_mean_size": null}, "r²SCAN against HSE06": {"on_each_member's_sign": {"agree": 2, "disagree": 0}, "on_each_pair's_order": {"agree": 0, "disagree": 0, "too_close_to_tell": 1}, "mean_difference": 0.185, "mean_absolute_difference_as_percent_of_the_mean_size": 10.4, "mean_absolute_difference_in_changes_between_members_as_percent_of_their_mean_size": null}}}]}